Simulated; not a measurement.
{"formula": "FrNaPo", "space_group": "P4/nmm", "property": "refractive index and optical absorption", "method": {"name": "r²SCAN+rVV10 by independent particles, moved to HSE06's gap, without excitons, local fields, phonons or spin–orbit coupling", "program": "dft", "known_error": "In our test on PbTe, whose gap spin–orbit coupling nearly closes, this method falsely made it a solar cell of 28% efficiency."}, "notes": ["If p, d or f levels of Po form a band edge, spin–orbit coupling mixes them, which can shrink the spread between polarisations.", "The onsets share the error of HSE06's gap. We have no test against measurement on compounds of Po or At, and in our tests on 56 of Tl, Pb or Bi, HSE06 without spin–orbit coupling missed the measured gap by 0.5 eV on average, and was usually too wide.", "The remaining notes are on the crystal's structure and ground state.", "Nearly all the compounds of Fr and Po from which the hull is built are copies of like elements' compounds, so a missing competing phase is likelier than usual.", "Without spin–orbit coupling, the gap in r²SCAN+rVV10 of a compound of Pb, Bi or Po can be far wider than the real one, as it is in PbTe and Bi₂Te₃.", "With spin–orbit coupling a gap in r²SCAN+rVV10 is usually too narrow, so it needn't be nearer the real one than the gap without."], "caution": "Some of these results are doubtful; see the notes after them.", "values": {"refractive_index_at_long_wavelengths": 2.24, "electronic_permittivity": 5.02, "refractive_index_at_589_nm": 2.57, "refractive_index_at_589_nm_by_polarisation": {"across c": 2.53, "along c": 2.64}, "birefringence_at_long_wavelengths": 0.005, "birefringence_at_589_nm": 0.107, "abbe_number": null, "onset_of_direct_absorption_at_1_per_μm_eV": 1.9, "onset_above_band_gap_eV": 0.15, "onset_of_direct_absorption_at_10_per_μm_eV": 2.99, "direct_absorption_at_589_nm_per_μm": 3.3, "efficiency_of_an_ideal_solar_cell_0.5_μm_thick_by_direct_absorption_percent": 22.1}, "structure": {"origin_choice": 2, "cell": {"a": 5.43, "c": 8.806}, "sites": [["Fr", "2c", 0.25, 0.25, 0.3458], ["Na", "2a", 0.75, 0.25, 0], ["Po", "2c", 0.25, 0.25, 0.8022]], "relaxed_in": "r²SCAN+rVV10", "starting_structure": "a guess, made by putting other elements into another crystal's structure, with its cell estimated from like compounds, by learned potentials and a fit to DFT's volumes"}, "ground_state": {"method": "r²SCAN+rVV10", "program": "dft", "energy_above_hull_meV_per_atom": 0, "magnetic_order": "none"}, "notes_on_the_results": {"notes": ["Spin–orbit coupling takes much of HSE06's gap, so this spectrum, which lacks it, may be far from the real one.", "Every transition is moved up by 0.21 eV, which makes the least direct gap 1.86 eV, as in HSE06. The band gap in HSE06 is 1.75 eV, and without phonons nothing is absorbed between the two.", "The transition across r²SCAN+rVV10's least direct gap, at Γ, is allowed: its Kane energy 2|p|²/m is 5.17 eV, as a mean over polarisations (7.8 across c and 0.00 along c). That is summed over the 2 transitions within about 0.03 eV of the lowest.", "Some polarisation reaches 1 per μm at 1.88 eV, and at 2.06 eV all of them do, a spread of 0.18 eV. By axis, it is first reached at 1.88 eV across c and 2.06 eV along c.", "Up to 9 eV, the mean ε₂, smoothed by 0.1 eV, has peaks of 8.5 at 4.1 eV, 7.8 at 5.0 eV and 5.3 at 5.8 eV.", "Light of 589 nm lies above the direct gap, so the index there is the real part of a complex one, which we haven't tested and which can change fast with the wavelength. The mean index rises by 0.0305 from 656 to 486 nm, for an Abbe number of 51.3, which doesn't count, since the crystal absorbs at or near those wavelengths.", "Sunlight (AM1.5G) offers 21.0 mA/cm² above the band gap of 1.75 eV, of which a film 500 nm thick on a mirror, with no reflection at its front, absorbs 16.6 by direct transitions. With only the radiative loss of a perfect absorber with that gap, a film's efficiency would be 22.1%.", "Spin–orbit coupling, which is left out, narrows the least direct gap by 0.74 eV, and may move the onsets by as much. The absorption at 589 nm could then be much stronger. A solar cell's efficiency could be far from this one."]}, "run_times": {"this_property": ["HSE06 single point with band energies (6 atoms, 75 k-points, bands at 4 k-points): 19 s on 32 vCPUs (Intel Xeon).", "r²SCAN+rVV10 single point with independent-particle optics, 2 runs (6 atoms, 64 k-points): 30 s (1 k-point for the optics, 15 empty bands) and 4.0 min (44 empty bands, k·p interpolation between the k-points) on 4 vCPUs (Intel Xeon).", "Together these used 28 vCPU-minutes."]}}